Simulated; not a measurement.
{"formula": "LaZn2Sb2", "space_group": "P-3m1", "property": "plasma frequency and Fermi velocity", "method": {"name": "r²SCAN+rVV10", "program": "The DFT code and BoltzTraP2 26.3.1", "known_error": "In our tests on 28 metals, its plasma frequencies missed the measured ones by 13% in the median and were mostly too high, most of all in the magnets Fe and FeSn, at 1.7 and 2.6 times the measured."}, "notes": ["BoltzTraP2 interpolated the bands from 198 irreducible k-points. The sums over the Fermi surface are at 300 K, without spin–orbit coupling. The plasma frequency is Drude's, unscreened. All electrons are taken to have one mean free path λ, which isn't calculated. Correlations that make electrons heavier are left out."], "values": {"plasma_frequency_eV": 3.79, "rms_fermi_velocity_1e5_m_per_s": 6.6, "resistivity_times_mean_free_path_1e-16_ohm_m2": 23.6, "lowest_plasma_frequency_eV": 1.28, "highest_plasma_frequency_eV": 4.55, "resistivity_times_mean_free_path_along_best_axis_1e-16_ohm_m2": 16.6, "resistivity_times_mean_free_path_along_worst_axis_1e-16_ohm_m2": 143}, "structure": {"cell": {"a": 4.62, "c": 7.043}, "sites": [["La", "1a", 0, 0, 0], ["Zn", "2d", "1/3", "2/3", 0.3378], ["Sb", "2d", "1/3", "2/3", 0.7241]], "relaxed_in": "r²SCAN+rVV10", "starting_structure": "a calculated one from the Alexandria database"}, "ground_state": {"method": "r²SCAN+rVV10", "program": "dft", "energy_above_hull_meV_per_atom": 93, "magnetic_order": "none"}, "notes_on_the_results": {"notes": ["The plasma frequency is 4.55 eV in the ab plane and 1.28 along c, with a root mean square of 3.79. On their own k-mesh, these sums have 0.33 states per eV and atom at the Fermi level.", "The resistivity times λ is 16.6 × 10⁻¹⁶ Ω m² in the ab plane and 143 along c, with a harmonic mean of 23.6."]}, "run_times": {"this_property": ["r²SCAN+rVV10 single point with band energies (5 atoms, 450 k-points, bands at 80 k-points): 16 s on 4 vCPUs (Intel Xeon).", "r²SCAN+rVV10 single point with band energies, 2 runs (5 atoms, 450 k-points): 10 s (bands at 320 k-points) and 14 s (bands at 198 k-points) on 16 vCPUs (Intel Xeon).", "BoltzTraP2, band interpolation and Boltzmann transport, 2 runs (5 atoms, 2 bands): 4 s (80 irreducible k-points) and 4 s (198 irreducible k-points) on 4 vCPUs (Intel Xeon).", "Together these used 8.0 vCPU-minutes."]}}